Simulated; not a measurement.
{"property": "formation energy and charge levels of a defect in a 2D semiconductor or insulator", "host": "monolayer PdS₂ (pentagonal)", "formula": "PdS2", "defect": "Se on a site of S", "symbol": "Se_S", "series": ["Atoms on a site of S, in monolayer PdS₂, with what is put in changing", "Monolayers with Se on the site of an anion, with the host changing"], "method": "Plane-wave PAW DFT in our DFT code, on a free-standing monolayer that repeats only in its plane, with no symmetry and no vibrations. r²SCAN+rVV10 made 70 rough relaxations in a cell of 48 sites at one k-point, from different sites, remade bonds, random moves and net spins, and from the lowest neutral shapes among 120 relaxations in the learned potential PET-MAD and in another. r²SCAN+rVV10 relaxed the lowest few at each charge in the main cell of 72 sites at Γ, and HSE06, which has no dispersion here, relaxed the lowest few of those, and each charge's shape at the next. r²SCAN+rVV10 also tried HSE06's lowest. rev-vdW-DF2 relaxed only r²SCAN+rVV10's lowest, or failing that HSE06's. Each of these three functionals has its own lattice, which is held. Forces were brought under 0.025 eV/Å. The charges from −2 to +2 were tried. The screened hybrid is a single point on HSE06's structure. It is r²SCAN with a share of exact exchange that follows the sheet's calculated screening, from 7% at short range to 100% at long range. Spin–orbit coupling is only in the values that name it, which are single points with any moment along the normal. Each listed charge's lowest state in the main cell was tested by our DFT code's search for lower electronic states. A charged cell is corrected to a lone defect by our own form of the dielectric-slab correction (after Komsa and others, Phys. Rev. X 4, 031044), with r²SCAN+rVV10's static polarisabilities and the far atoms' potentials. The large cell has 180 sites.", "lab_check_and_known_error": "This kind missed its lab check for levels, sites and ionisation energies, and passed it for the type of doping. The levels were measured by tunnelling in Mo and W dichalcogenides on substrates, while these sheets are free, and are themselves uncertain by 0.1 to 0.35 eV. With spin–orbit shifts added, HSE06's one-electron levels missed 21 measured depths by 0.30 eV on average (14% of the gap, against a mark of 10%), mostly by being shallower, and ordered 87% of clearly different pairs rightly. Its charge transition levels missed 12 by 0.29 eV (15%), the screened hybrid's by 0.27 (14%), and both ordered only 55% rightly. HSE06 had the measured type of doping in 24 of 26 cases, and the site, shape or spin in 10 of 14, some of them measured on thicker crystals, and two hosts' ionisation energies missed by 3% on average. Before doubtful measurements were set aside those were 25 of 29, 10 of 15 and, for three hosts, 6%. No formation energy was checked against a measurement. In r²SCAN+rVV10, and mostly in Mo and W dichalcogenides, a cell about twice as large moved formation energies and levels by 0.02 eV on average (under 1% of the mean energy or gap), though a shallow carrier's can move by 0.2. In that functional VASP repeated 49 formation energies to 0.02 eV on average (0.7% of their mean size), and 99 levels to under 0.01 eV (0.3% of the gap). In 59 cases from across this kind, a search with three times the starts found an HSE06 state that was over 0.1 eV lower (4% of a typical gap) at 10 of 195 charges, by up to 0.85 eV, though at none in a Mo or W dichalcogenide.", "definitions": "A defect counts as named while its guests stay near their sites and no other atom leaves its own by most of a bond. Other defects of the same atoms, such as swaps, weren't searched in full. Charge transition levels are thermodynamic, between the lowest shapes and spins found at each charge, and include the weakly screened energy of charging a sheet in vacuum. Of the band gaps, only the screened hybrid's and G₀W₀'s have that energy too, so a level just beyond another method's edge (a negative depth) can be inside a free sheet's gap. The screened hybrid's depths can be a few tenths of an eV too large, as its gap is mostly wider than G₀W₀'s and lacks spin–orbit coupling. A substrate or a dielectric would narrow the gap, and make donors and acceptors shallower. A carrier spreads over the cell if its mean weight on the outer half of the atoms is over 60% of that on all. A charge that is only such a carrier isn't counted, and a method that doesn't hold a charge has no value for its levels. A defect that is positive at mid-gap acts as a donor, and one that is negative as an acceptor, while a neutral one may still be a deep trap. There two charges are given where a level lies within 0.1 eV, and a neutral defect's spread carrier counts as given up. The screening length is 2π times the in-plane polarisability. One-electron levels are Kohn–Sham eigenvalues above that method's valence band, aligned by the far atoms with no charge correction. They're among the ten bands on either side of the last filled one, less those that spread over the cell. Without spin or spin–orbit coupling each holds two electrons. HSE06's solid reservoirs have r²SCAN+rVV10's cells, which are scaled to its own minimum unless they hold layers, chains or molecules. In a limit that is rich in one of the host's elements, the monolayer sets the other's, and no further compound is considered. A method in which the monolayer is unstable against its elements has no such limits. Heights count from the bent sheet, and nearest atoms are in Å from the defect's middle, with z along the normal. Moments are Hirshfeld's. A small v is a vacancy.", "notes": ["HSE06 suits metals poorly, so its formation energies that rest on metallic Pd are less sure, though the levels don't rest on that. In HSE06, r²SCAN+rVV10 and rev-vdW-DF2 that metal has a cohesion of about 3.0, 4.4 and 4.0 eV an atom.", "At the charge +2, r²SCAN+rVV10 didn't hold a further hole at the defect.", "At the charge +1, r²SCAN+rVV10 didn't hold a further hole at the defect.", "In HSE06 the level to the charge -1 lies well inside the conduction band, and isn't listed.", "In HSE06 the level to the charge -2 lies well inside the conduction band, and isn't listed."], "host_values": {"lattice_constants_Å": {"HSE06": [5.427, 5.524], "r²SCAN+rVV10": [5.407, 5.526], "rev-vdW-DF2": [5.435, 5.551]}, "bonds_in_HSE06_Å": {"S–S": [2.08], "Pd–S": [2.31, 2.32]}, "band_gap_eV": {"HSE06": 2.19, "screened hybrid": 2.76, "r²SCAN+rVV10": 1.44, "rev-vdW-DF2": 1.3, "r²SCAN+rVV10 with spin–orbit coupling": 1.41, "G₀W₀ from r²SCAN, on HSE06's structure": 2.49}, "valence_band_from_the_vacuum_eV": {"HSE06": -6.2, "screened hybrid": -6.53, "r²SCAN+rVV10": -5.75, "rev-vdW-DF2": -5.78, "r²SCAN+rVV10 with spin–orbit coupling": -5.75}, "static_screening_length_in_r²SCAN+rVV10_Å": 24.8, "formation_energy_eV_per_formula_unit": {"HSE06": -1.29, "r²SCAN+rVV10": -0.65, "rev-vdW-DF2": -0.58}}, "formation_energy_when_neutral_eV": {"from solid Se (P3_121) and α-S": {"HSE06": 0.05, "r²SCAN+rVV10": 0.12, "rev-vdW-DF2": 0.15, "r²SCAN+rVV10 in the large cell": 0.12}, "on the two limits": "They are lower bounds, since a guest's own compounds with the host's elements may form first, which can raise them by several eV.", "S-rich, with Se from solid Se (P3_121)": {"HSE06": 0.05, "r²SCAN+rVV10": 0.12, "rev-vdW-DF2": 0.15}, "Pd-rich, with Se from solid Se (P3_121)": {"HSE06": -0.59, "r²SCAN+rVV10": -0.2, "rev-vdW-DF2": -0.14}}, "charge_with_the_Fermi_level_at_mid_gap": {"HSE06": "0", "screened hybrid": "0", "r²SCAN+rVV10": "0", "rev-vdW-DF2": "0"}, "charges_stable_within_the_gap": {"HSE06": [0], "screened hybrid": [0]}, "charge_transition_levels": [], "agreement_of_the_methods": "HSE06, r²SCAN+rVV10 and rev-vdW-DF2 agree on the sign of the formation energy from the elements, and span 0.10 eV, or 67% of the largest. HSE06, screened hybrid, r²SCAN+rVV10 and rev-vdW-DF2 agree on its charge at mid-gap.", "states": [{"charge": 0, "method": "HSE06", "net_spin_μB": 0, "structure": "One Se lies 0.22 Å outwards from a site of S, with 1 S at 2.22 Å and 2 Pd at 2.42 Å.", "Bader_charges_e": ["Se +0.07"], "one_electron_levels_in_the_gap_eV": {"HSE06": [], "r²SCAN+rVV10 with spin–orbit coupling": []}, "nearest_atoms": ["Se 0.00 0.00 0.91", "S -1.12 1.22 -0.57", "Pd -0.55 -2.21 0.11", "Pd 2.21 0.61 0.12", "S 1.61 -2.80 0.74", "S 1.62 2.78 0.67", "S 2.73 -1.55 -0.50", "S -2.67 -1.56 -0.56", "Pd -3.27 0.60 0.04", "Pd -0.54 3.38 0.03"]}], "lowest_neutral_shapes_of_the_search": [{"method": "r²SCAN+rVV10, roughly, in the small cell", "above_the_lowest_eV": 0.0, "net_spin_μB": 0, "structure": "One Se lies 0.23 Å outwards from a site of S, with 1 S at 2.24 Å and 2 Pd at 2.42 Å."}, {"method": "r²SCAN+rVV10, roughly, in the small cell", "above_the_lowest_eV": 2.15, "net_spin_μB": 0, "structure": "One Se lies 0.78 Å outwards and 1.24 Å sideways from a site of S, with 1 S at 2.32 Å and 2 Pd at 2.35 and 2.51 Å. From it, that site's other neighbours are 1 S at 3.42 Å. Of the host's atoms, these have drawn together: Pd–Pd from 3.87 to 3.15 Å and Pd–S from 3.48 to 2.43 Å. Of the host's atoms, these have drawn apart: Pd–S from 2.33 to 3.67 Å. The sheet bends by 0.2 Å across the cell."}], "run_times": ["r²SCAN+rVV10 single point in our DFT code (48 atoms): 17 s on 4 vCPUs (AMD EPYC).", "r²SCAN+rVV10 rough relaxations of the search, up to eight in turn, in our DFT code, 17 runs (48 atoms): 49 to 1,015 s each on 4 vCPUs (AMD EPYC 9755).", "relaxations with a learned potential, and not DFT (48 atoms): 2 s on one shared H100.", "relaxations with the learned potential PET-MAD, and not DFT (48 atoms): 74 s on 16 vCPUs (Intel Xeon).", "r²SCAN+rVV10 single point in our DFT code, 4 runs (72 atoms): 18 to 74 s each on 16 vCPUs (AMD EPYC, AMD EPYC 9755, Intel Xeon 6975P-C).", "r²SCAN+rVV10 relaxation in our DFT code, 7 runs (72 atoms): 57 to 256 s each on 16 vCPUs (AMD EPYC 9755, Intel Xeon 6975P-C, Intel Xeon Platinum 8259CL).", "HSE06 single point in our DFT code (72 atoms): 10 s on one H200.", "HSE06 relaxation in our DFT code, 7 runs (72 atoms): 10 to 24 s each on one H100.", "HSE06 search for a lower electronic state in our DFT code, 2 runs (72 atoms): 28 to 32 s each on one H100.", "r²SCAN+rVV10 search for a lower electronic state in our DFT code, 2 runs (72 atoms): 154 to 157 s each on 16 vCPUs (Intel Xeon 6975P-C).", "screened hybrid single point in our DFT code (72 atoms): 20 s on one H100.", "screened hybrid single point with a search for a lower electronic state in our DFT code, 2 runs (72 atoms): 33 to 61 s each on one H100.", "rev-vdW-DF2 single point in our DFT code (72 atoms): 16 s on 16 vCPUs (AMD EPYC).", "rev-vdW-DF2 relaxation with a search for a lower electronic state in our DFT code, 2 runs (72 atoms): 64 to 279 s each on 16 vCPUs (AMD EPYC 9755, Intel Xeon 6975P-C).", "r²SCAN+rVV10 spin–orbit single point in our DFT code (72 atoms): 13 s on one H100.", "r²SCAN+rVV10 spin–orbit single point with a search for a lower electronic state in our DFT code, 2 runs (72 atoms): 18 to 21 s each on one H100.", "r²SCAN+rVV10 single point in our DFT code (180 atoms): 10 s on one H200.", "r²SCAN+rVV10 relaxation in our DFT code, 2 runs (180 atoms): 19 to 55 s each on one H100."]}